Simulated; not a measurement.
{"formula": "Na2AgYI6", "space_group": "R3", "property": "electric field gradients and quadrupole couplings", "method": {"name": "r²SCAN+rVV10", "program": "dft", "known_error": "In our tests on 74 crystals, 83 quadrupole couplings of various elements lay typically 10% from the measured ones, and within 25% four times in five, though small ones can be far off."}, "notes": ["The gradients are for atoms at rest. Vzz is the tensor's principal value of largest size. A coupling is the size of eQVzz/h, for the isotope's tabulated quadrupole moment Q (Stone, IAEA, INDC(NDS)-0833, 2021). A site's number counts its element's sites in the structure's order.", "Spin–orbit coupling is left out, which can move the gradients at and beside I. In our tests it moved some heavy elements' by next to nothing, and Bi's in Bi₂Se₃ by over half.", "The remaining notes are on the crystal's structure and ground state.", "r²SCAN+rVV10 puts Cu's and Ag's filled d levels too high, so such a compound's gap is typically 1 to 2 eV too narrow, and can close.", "With spin–orbit coupling a gap in r²SCAN+rVV10 is usually too narrow, so it needn't be nearer the real one than the gap without."], "structure": {"cell": {"a": 7.783, "c": 21.41}, "sites": [["Na", "3a", 0, 0, 0], ["Na", "3a", 0, 0, 0.4832], ["Ag", "3a", 0, 0, 0.2172], ["Y", "3a", 0, 0, 0.807], ["I", "9b", 0.0188, 0.3364, 0.3995], ["I", "9b", 0.0289, 0.6768, 0.5657]], "relaxed_in": "r²SCAN+rVV10", "starting_structure": "a calculated one from the Alexandria database"}, "values": {"sites": {"Na1": {"Vzz_1e21_V_per_m2": 0.132, "asymmetry": 0.0, "isotope": "23Na", "quadrupole_coupling_size_MHz": 0.332, "highest_NQR_line_MHz": 0.166}, "Na2": {"Vzz_1e21_V_per_m2": -0.005, "asymmetry": 0.0, "isotope": "23Na", "quadrupole_coupling_size_MHz": 0.013, "highest_NQR_line_MHz": 0.006}, "Ag": {"Vzz_1e21_V_per_m2": 12.8, "asymmetry": 0.0}, "Y": {"Vzz_1e21_V_per_m2": 0.169, "asymmetry": 0.0}, "I1": {"Vzz_1e21_V_per_m2": 13.4, "asymmetry": 0.45, "Vzz_axis": "towards a neighbouring Y", "isotope": "127I", "quadrupole_coupling_size_MHz": 223, "highest_NQR_line_MHz": 64.4}, "I2": {"Vzz_1e21_V_per_m2": 17.6, "asymmetry": 0.49, "Vzz_axis": "at 20° to its shortest bond (to Ag)", "isotope": "127I", "quadrupole_coupling_size_MHz": 293, "highest_NQR_line_MHz": 84.1}}}, "ground_state": {"method": "r²SCAN+rVV10", "program": "dft", "energy_above_hull_meV_per_atom": 31, "magnetic_order": "none"}, "notes_on_the_results": {"notes": ["By Löwdin's projections, I1's p orbital along the axis of Vzz holds 1.76 electrons, and the two across it 1.87 each on average; I2's p orbital along the axis of Vzz holds 1.76 electrons, and the two across it 1.86 each on average. These counts move charge from anions to cations, so they compare only between sites with like neighbours, and to about 0.03 electron. In our tests an imbalance of under 0.2 electron followed the gradient poorly."]}, "run_times": {"this_property": ["r²SCAN+rVV10 single point with electric field gradients (10 atoms, 100 k-points): 48 s on 4 vCPUs (Intel Xeon).", "r²SCAN+rVV10 single point (10 atoms, 100 k-points): 62 s on 4 vCPUs (Intel Xeon).", "Together these used 7.3 vCPU-minutes."]}}